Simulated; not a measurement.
{"formula": "Ti6Co5Pt", "space_group": "Immm", "property": "plasma frequency and Fermi velocity", "method": {"name": "r²SCAN", "program": "The DFT code and BoltzTraP2 26.3.1", "known_error": "In our tests on 28 metals, its plasma frequencies missed the measured ones by 13% in the median and were mostly too high, most of all in the magnets Fe and FeSn, at 1.7 and 2.6 times the measured."}, "notes": ["BoltzTraP2 interpolated the bands from 1331 irreducible k-points. The sums over the Fermi surface are at 300 K, without spin–orbit coupling. The plasma frequency is Drude's, unscreened. All electrons are taken to have one mean free path λ, which isn't calculated. Correlations that make electrons heavier are left out.", "These are the figures of the magnetic order that is given, and can change much with that order.", "The remaining notes are on the crystal's structure and ground state.", "r²SCAN puts the magnetic metals Cr, Fe and Co too low in energy beside many of their compounds, so one that has been made can seem unstable, most of all where that element is among its competing phases.", "r²SCAN can give a metal moments that are too large, or that the real one lacks, and can choose the wrong order."], "structure": {"cell": {"a": 4.27, "b": 6.058, "c": 12.805}, "sites": [["Ti", "4g", 0, 0.2387, 0], ["Ti", "8l", 0, 0.2556, 0.3288], ["Co", "2b", 0, 0.5, 0.5], ["Co", "4i", 0, 0, 0.1656], ["Co", "4j", 0.5, 0, 0.335], ["Pt", "2c", 0.5, 0.5, 0]], "relaxed_in": "r²SCAN", "starting_structure": "a calculated one from the Alexandria database"}, "values": {"plasma_frequency_eV": 3.32, "rms_fermi_velocity_1e5_m_per_s": 2.92, "resistivity_times_mean_free_path_1e-16_ohm_m2": 14.1, "lowest_plasma_frequency_eV": 3.16, "highest_plasma_frequency_eV": 3.52, "resistivity_times_mean_free_path_along_best_axis_1e-16_ohm_m2": 12.7, "resistivity_times_mean_free_path_along_worst_axis_1e-16_ohm_m2": 15.3, "spin_polarisation_of_current_percent": 32}, "ground_state": {"method": "r²SCAN", "program": "dft", "energy_above_hull_meV_per_atom": 13, "magnetic_order": "ferromagnetic"}, "notes_on_the_results": {"notes": ["The plasma frequency is 3.52 eV along b, 3.29 along c and 3.16 along a, with a root mean square of 3.32.", "The resistivity times λ is 12.7 × 10⁻¹⁶ Ω m² along b, 14.5 along c and 15.3 along a, with a harmonic mean of 14.1.", "The mean plasma frequency is 2.70 eV for the majority spin and 1.93 eV for the minority spin, which add in squares. In these sums the two spins have 0.56 and 0.13 states per eV and atom, with root-mean-square velocities of 2.63 and 3.94 × 10⁵ m/s. With one relaxation time, the current's spin polarisation is 32%, in favour of the majority spin."]}, "run_times": {"this_property": ["r²SCAN single point with band energies, 11 runs (12 atoms, 576 k-points, spin-polarised): from 17 s (bands at 93 k-points) to 91 s (bands at 320 k-points) on 16 vCPUs, summing to 8.7 min.", "BoltzTraP2, band interpolation and Boltzmann transport, 4 runs (12 atoms): from 6 s (16 bands, 93 irreducible k-points) to 12 s (17 bands, 1,331 irreducible k-points) on 4 vCPUs (AMD EPYC), summing to 32 s.", "Together these used 2.4 vCPU-hours."]}}